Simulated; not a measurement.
{"formula": "HgCl", "space_group": "I4/mmm", "property": "the electronic and static permittivities, Born charges and optical vibrations at Γ", "method": {"name": "the dielectric response, starting from the crystal as relaxed in revPBE", "program": "our DFT code", "run_in": "revPBE", "as_run": ["Our DFT code calculated the response to a field and the vibrations at Γ by perturbation theory in revPBE, for the relaxed crystal."], "by_quantity": ["birefringence: revPBE, of the electrons alone, at long wavelengths; in size", "refractive index: revPBE, of the electrons alone, at long wavelengths"], "in_general": "Perturbation theory gives the electronic permittivity and, except in most magnets, the Born charges. Where it can't take the ground state's functional, another stands in. Harmonic vibrations give the ions' part. Against measurements, r²SCAN's electronic permittivity was typically 5% off (HSE06's 2%), at worst 31% high or 66% low, and the top frequency 3%. Across 120 crystals, r²SCAN's static permittivity was typically 4% off below 20, and 21% above. Our DFT code gives the electrons' response and force constants. A repeat uses VASP. Our own scripts take slopes where runs give only forces or Berry phases, impose symmetry and sum rules, find the modes, and apply Gonze and Lee's formulas."}, "notes": ["Our DFT code calculated the response to a field and the vibrations at Γ by perturbation theory in revPBE, for the relaxed crystal."], "caution": "Some of these results are doubtful; see the notes after them.", "structure": {"cell": {"a": 5.548, "c": 11.249}, "sites": [["Hg", "4e", 0, 0, 0.1157], ["Cl", "4e", 0, 0, 0.3277]], "relaxed_in": "revPBE", "starting_structure": "a measured one from the Crystallography Open Database"}, "values": {"electronic_permittivity": 2.99, "static_permittivity": 6.7, "refractive_index": 1.728, "birefringence": 0.614, "lowest_optical_vibration_at_Γ_in_cm⁻¹": 25, "highest_vibration_at_Γ_without_the_longitudinal_shift_in_cm⁻¹": 297, "highest_vibration_at_Γ_with_the_longitudinal_shift_in_cm⁻¹": 305}, "notes_on_the_results": {"notes": ["Electronic permittivity ε∞, with the ions held: 2.25 in the plane of a and b and 4.46 along c, with a mean of 2.99. Well below the gap and above the vibrations, the mean gives a refractive index of 1.728, and the birefringence is 0.614, with the higher index for a field along c.", "Born charges in e, as means over directions: Hg +1.16 (principal values +0.64, +0.64 and +2.21), Cl −1.16 (principal values −2.21, −0.64 and −0.64).", "Static permittivity, with the ions free and the cell held: 7.24 in the plane of a and b and 5.73 along c, with a mean of 6.74. Of the 3.75 that the ions add to the mean, 3.33 comes from the vibration at 39 cm⁻¹ (kinetic energy 85% Cl and 15% Hg) and 0.42 from that at 269 cm⁻¹ (85% Cl and 15% Hg). The polar vibrations' mean frequency, weighted by what each adds and taken over inverse squares, is 41 cm⁻¹.", "Optical vibrations at Γ, without the longitudinal shift, in cm⁻¹: 25 (×2), 39* (×2), 92 (×2), 144, 269*, 297. Those marked * are infrared-active. The lowest one's kinetic energy is 66% Hg and 34% Cl, and the highest one's 74% Cl and 26% Hg. With the field that a long polar wave brings, the highest frequency in any direction is 305 cm⁻¹, and that vibration's kinetic energy is 85% Cl and 15% Hg."], "on_the_method": {"caveats": ["Its layers, chains or molecules are all but unbound in this functional, so its volume probably depends on where the relaxation stopped."]}}, "run_times": {"this_calculation": ["Our DFT code, revPBE DFPT Γ-point phonons, permittivity and Born charges with their ground state (4 atoms, 75 k-points, 144-point k-mesh for the field's response in a reduced basis): 93 s on 4 vCPUs (AMD EPYC)."]}}